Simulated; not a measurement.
{"formula": "Y2Ir4Ga3Sn", "space_group": "P-4m2", "property": "plasma frequency and Fermi velocity", "method": {"name": "r²SCAN", "program": "The DFT code and BoltzTraP2 26.3.1", "known_error": "In our tests on 28 metals, its plasma frequencies missed the measured ones by 13% in the median and were mostly too high, most of all in the magnets Fe and FeSn, at 1.7 and 2.6 times the measured."}, "notes": ["BoltzTraP2 interpolated the bands from 126 irreducible k-points. The sums over the Fermi surface are at 300 K, without spin–orbit coupling. The plasma frequency is Drude's, unscreened. All electrons are taken to have one mean free path λ, which isn't calculated. Correlations that make electrons heavier are left out."], "values": {"plasma_frequency_eV": 4.25, "rms_fermi_velocity_1e5_m_per_s": 5.56, "resistivity_times_mean_free_path_1e-16_ohm_m2": 15.7, "lowest_plasma_frequency_eV": 3.44, "highest_plasma_frequency_eV": 4.6, "resistivity_times_mean_free_path_along_best_axis_1e-16_ohm_m2": 12.9, "resistivity_times_mean_free_path_along_worst_axis_1e-16_ohm_m2": 27.4}, "structure": {"cell": {"a": 4.248, "c": 10.373}, "sites": [["Y", "2g", 0, 0.5, 0.2246], ["Ir", "1a", 0, 0, 0], ["Ir", "1b", 0.5, 0.5, 0], ["Ir", "2g", 0, 0.5, 0.6423], ["Ga", "1c", 0.5, 0.5, 0.5], ["Ga", "2g", 0, 0.5, 0.8765], ["Sn", "1d", 0, 0, 0.5]], "relaxed_in": "r²SCAN", "starting_structure": "a calculated one from the Alexandria database"}, "ground_state": {"method": "r²SCAN", "program": "dft", "energy_above_hull_meV_per_atom": 36, "magnetic_order": "none"}, "notes_on_the_results": {"notes": ["The plasma frequency is 4.60 eV in the ab plane and 3.44 along c, with a root mean square of 4.25. On their own k-mesh, these sums have 0.42 states per eV and atom at the Fermi level.", "The resistivity times λ is 12.9 × 10⁻¹⁶ Ω m² in the ab plane and 27.4 along c, with a harmonic mean of 15.7."]}, "run_times": {"this_property": ["r²SCAN single point with band energies (10 atoms, 256 k-points, bands at 50 k-points): 28 s on 4 vCPUs (AMD EPYC).", "r²SCAN single point with band energies, 2 runs (10 atoms, 256 k-points): 16 s (bands at 126 k-points) and 26 s (bands at 320 k-points) on 16 vCPUs (AMD EPYC).", "BoltzTraP2, band interpolation and Boltzmann transport, 2 runs (10 atoms, 9 bands): 4 s (126 irreducible k-points) and 5 s (50 irreducible k-points) on 4 vCPUs (Intel Xeon).", "Together these used 14 vCPU-minutes."]}}